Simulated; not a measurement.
{"formula": "Cs2AgPbF6", "space_group": "Fm-3m", "property": "plasma frequency and Fermi velocity", "method": {"name": "r²SCAN", "program": "The DFT code and BoltzTraP2 26.3.1", "known_error": "In our tests on 28 metals, its plasma frequencies missed the measured ones by 13% in the median and were mostly too high, most of all in the magnets Fe and FeSn, at 1.7 and 2.6 times the measured."}, "notes": ["BoltzTraP2 interpolated the bands from 47 irreducible k-points. The sums over the Fermi surface are at 300 K, without spin–orbit coupling. The plasma frequency is Drude's, unscreened. All electrons are taken to have one mean free path λ, which isn't calculated. Correlations that make electrons heavier are left out."], "caution": "The crystal's structure or ground state is in some doubt; see the notes after the results.", "structure": {"cell": {"a": 9.216}, "sites": [["Cs", "8c", 0.25, 0.25, 0.25], ["Ag", "4a", 0, 0, 0], ["Pb", "4b", 0.5, 0.5, 0.5], ["F", "24e", 0.2495, 0, 0]], "relaxed_in": "r²SCAN", "starting_structure": "a calculated one from the Open Quantum Materials Database"}, "values": {"plasma_frequency_eV": 2.27, "rms_fermi_velocity_1e5_m_per_s": 4.95, "resistivity_times_mean_free_path_1e-16_ohm_m2": 47.4}, "ground_state": {"method": "r²SCAN", "program": "dft", "energy_above_hull_meV_per_atom": 6, "magnetic_order": "none"}, "notes_on_the_results": {"notes": ["On their own k-mesh, these sums have 0.16 states per eV and atom at the Fermi level.", "The remaining notes are on the crystal's structure and ground state.", "The crystal's relaxation began in space group P2_1/c with 20 atoms in the primitive cell, and ended within 0.03 Å of the higher symmetry of space group Fm-3m.", "In our runs, under 1% of the halogen-rich crystals that began from a measured structure were metals without moments. So the real crystal may distort, split its valences or take moments, and have a gap, though HSE06 seldom opened one in such a metal's own structure."]}, "run_times": {"this_property": ["r²SCAN single point with band energies, 2 runs (10 atoms, 6×6×6 k-mesh): 12 s (bands at 20 k-points) and 17 s (bands at 47 k-points) on 4 vCPUs (Intel Xeon).", "r²SCAN single point with band energies (10 atoms, 6×6×6 k-mesh, bands at 320 k-points): 20 s on 16 vCPUs (Intel Xeon).", "BoltzTraP2, band interpolation and Boltzmann transport, 2 runs (10 atoms, 1 band): 2 s (20 irreducible k-points) and 2 s (47 irreducible k-points) on 4 vCPUs (AMD EPYC).", "Together these used 7.5 vCPU-minutes."]}}